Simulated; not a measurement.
{"formula": "CaLa6Mg", "space_group": "C2/m", "property": "orbital make-up of the electronic states", "method": {"name": "r²SCAN, with Löwdin's projections of the states", "program": "our DFT code", "known_error": "In our tests on 61 crystals, our DFT code and VASP agreed within 0.05 eV on a centre and 1 point on a share nine times in ten, but another choice of orbitals often changes a share by 10 to 60% of itself, and typically moves a centre by 0.1 eV, or by 0.3 for an early metal's d and 0.7 for a metal's p."}, "notes": ["Our DFT code projects the states on free atoms' orbitals, made orthogonal by Löwdin's method, and our own script averages over energy, so counts and shares are approximate."], "caution": "The crystal's structure or ground state is in some doubt; see the notes after the results.", "values": {"filled_shells": null, "shares_at_the_fermi_level_percent": null}, "structure": {"cell": {"a": 11.85, "b": 5.222, "c": 10.484, "beta": 116}, "sites": [["Ca", "2a", 0, 0, 0], ["La", "4i", 0.2471, 0, 0.8638], ["La", "4i", 0.2497, 0, 0.3835], ["La", "4i", 0.4935, 0, 0.2577], ["Mg", "2c", 0, 0, 0.5]], "relaxed_in": "r²SCAN", "starting_structure": "a calculated one from the Alexandria database"}, "ground_state": {"method": "r²SCAN", "program": "our DFT code", "energy_above_hull_meV_per_atom": 65, "magnetic_order": "antiferromagnetic"}, "notes_on_the_results": {"notes": ["A run for this analysis departs from the ground state's: a moment differs by 0.19 μB. So one of the two isn't converged, or they are in different states. For that reason its figures, which follow, don't count as the crystal's values. Filled states per atom, of the shells that this analysis covers, with their centre, and in brackets their mean energies around the 10% and the 90% mark: La 5d, 2.5 electrons at −0.78 eV (−1.86 to −0.16); La 4f, 0.1 electrons at −0.50 eV (−1.30 to −0.08). Energies are from the Fermi level, and states are counted down to −12 eV, or −17 for La 5d. A shell may have gaps between its marks, and a little weight in a distant band can pull either one far out. The d shell of La is wide enough to take in part of its neighbours' states, so its count can be too high. The f shell of La is empty in the free atom, so what is counted in it is mixed in from other states, and depends much on the projection.", "A run for this analysis departs from the ground state's: a moment differs by 0.19 μB. So one of the two isn't converged, or they are in different states. For that reason its figures, which follow, don't count as the crystal's values. States at the Fermi level, per eV and per atom of each element: Ca 3d 0.471, La 5d 1.337 and La 4f 0.108. So the states there are 5% Ca 3d, 78% La 5d, 6% La 4f and 11% in other orbitals. The d shells of Ca and La are wide enough to take in part of their neighbours' states, so their shares can be too high. The f shell of La is empty in the free atom, so its share depends much on the projection. All the states, of both spins, per eV and atom: 1.278 at the Fermi level. Below it they average 1.396 over 0.3 eV and 1.388 over 1.5 eV, and above it 1.548 and 1.675. Within 1.5 eV of the Fermi level, and averaged over about 0.1 eV, that density is highest (2.21) at the upper end of that range. It is lowest (0.80) at the lower end of that range.", "The remaining notes are on the crystal's structure and ground state.", "DFT often gives a metal weak moments that the real one lacks, so this one's may not be real.", "In its magnetic order, a distortion shifts atoms by up to 0.01 Å, which is averaged out in the structure that is given."]}, "run_times": {"this_property": ["Our DFT code, r²SCAN single point with density of states, 8 runs (16 atoms, 616-point k-mesh for the density of states, spin-polarised): from 6.8 min (96 k-points) to 37 min (324 k-points) on 16 vCPUs (AMD EPYC), summing to 2.6 h.", "Of these, the runs added for the analysis of the shells (methods run: r²SCAN) used 21 vCPU-hours.", "Of these, the runs added for the analysis of the Fermi level (methods run: r²SCAN) used 22 vCPU-hours.", "A calculation may also rest on runs that weren't added for it."]}}